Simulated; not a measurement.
{"formula": "Ba8NiAu2", "space_group": "C2/m", "property": "Bader charges", "method": {"name": "r²SCAN+rVV10, with Bader's analysis of the density", "program": "our DFT code", "known_error": "In our tests on over 100 crystals, our DFT code's and VASP's mean charges of an element differed by 0.01 e in the median, and by about 0.3 e at most, in perchlorates, where our DFT code's match a calculation with all the electrons."}, "notes": ["Sites are numbered by element in the order of the structure's list, and are given only where an element's atoms differ by 0.05 e or more.", "A Bader charge is not an oxidation state: in a salt it's usually smaller, and in an alloy it also counts how the atoms share the space.", "Our own script averages the atoms' charges, and gives any maximum of the density on a bond between two like atoms of a non-metal or metalloid to those atoms.", "Electrons between the atoms, as in an electride, count as an atom's unless the density has a maximum there.", "The values leave out spin–orbit coupling.", "The remaining notes are on the crystal's structure and ground state.", "r²SCAN+rVV10 can give a metal moments that are too large, or that the real one lacks, and can choose the wrong order."], "caution": "The crystal's structure or ground state is in some doubt; see the notes after the results.", "values": {"mean_charges_e": {"Ba": 0.6, "Ni": -1.59, "Au": -1.61}, "charges_of_unlike_sites_e": {"Ba1": 0.56, "Ba2": 0.22, "Ba3": 0.82}, "mean_basin_volumes_Å3": {"Ba": 51.1, "Ni": 38.8, "Au": 47.4}}, "structure": {"cell": {"a": 15.089, "b": 9.204, "c": 7.815, "beta": 91.56}, "sites": [["Ba", "4i", 0.12, 0, 0.3141], ["Ba", "4i", 0.3661, 0, 0.6543], ["Ba", "8j", 0.1196, 0.241, 0.8415], ["Ni", "2a", 0, 0, 0], ["Au", "4i", 0.2565, 0, 0.0002]], "relaxed_in": "r²SCAN+rVV10", "starting_structure": "a calculated one from the Alexandria database"}, "ground_state": {"method": "r²SCAN+rVV10", "program": "our DFT code", "energy_above_hull_meV_per_atom": 52, "magnetic_order": "ferromagnetic", "kind_of_order_is_decided_in_this_method": false}, "notes_on_the_results": {"notes": ["The remaining notes are on the crystal's structure and ground state.", "The magnetic order is undecided, since no order with opposed spins was tried."]}, "run_times": {"this_property": ["Our DFT code, r²SCAN+rVV10 single point with Bader charges (11 atoms, 192 k-points, spin-polarised): 15 min on 16 vCPUs (AMD EPYC)."]}}